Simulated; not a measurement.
{"material": "amorphous SiO₂/largely crystalline HfO₂ with an oxide layer of 75% Ge and 25% Mg", "family": "dipole layers between amorphous silica and largely crystalline hafnia", "design": {"dopant": "Mg", "codopant": "Ge", "share": 75}, "added_cations_1e14_per_cm2": {"Ge": 5.44, "Mg": 1.81}, "method": "Learned potentials made this structure. NEP89 quenched the two films, and PET-MAD relaxed them, and then, with every mass set to 25 u, melted the middle of the stack at 5000 K, held it at 3200 K for 4.5 ps, cooled it to 1400 K in 9 ps and then to 100 K, and relaxed it. r²SCAN at 500 eV (PAW, Γ point, dipole correction) then relaxed it for up to 12 steps, towards 0.12 eV/Å. Atoms tagged 0 stayed where the potentials put them, and those tagged 2 moved as one body. The undoped stacks' and crystalline oxides' values were calculated beforehand in the DFT code, with the same PAW files. A threshold shift is the vacuum step of a blank, which is the same stack with a layer of HfO₂, less this stack's.", "check_against_measurements": "This method missed its check: for six elements, differences between mean shifts were 0.32 V off, where 0.25 was allowed and predicting no change gives 0.44. That supports a large change's direction, and not its size. The other quantities are unchecked. No measured shift was compared for Ge.", "limits": "There is no silicon channel, gate metal or fixed charge, and the layer was put at the interface by hand. The potentials have no explicit long-range electrostatics. PET-MAD's energies favour large dipoles more than r²SCAN's do, so it probably exaggerates differences between layers. The slab's free faces can set its gap. The melt's height is fixed by an assumed volume for each oxide, which the added thickness mostly repeats.", "note": "This is one small glass. Its step scatters from glass to glass by 0.6 to 1.2 V, depending on the layer, so only the mean of many is a prediction. A state's shares are as the DFT code divides it among the atoms, and another division would give other shares.", "zero_of_the_shifts": "The blank only adds HfO₂ to HfO₂, which should shift nothing, yet its vacuum step lies 0.26 ± 0.05 V from that of the stack with no layer, for an unknown cause. So the zero of these shifts is unsure by about that much, and those from the blank were mostly more negative than the measured ones. This layer's mean shift is negative from the blank and positive from the stack with no layer, so the calculation doesn't show which way it moves a threshold.", "threshold_shift_of_all_cells_V": {"mean": -0.193, "standard_error": 0.07, "cells": 127, "mean_from_the_stack_with_no_layer": 0.063}, "r2SCAN": {"vacuum_step_hafnia_less_silica_eV": -1.684, "slab_gap_eV": 3.551, "highest_filled_state_shares": {"O": 0.95, "Si": 0.0, "Hf": 0.05, "Mg": 0.0, "Ge": 0.0}, "lowest_empty_state_shares": {"O": 0.57, "Si": 0.01, "Hf": 0.15, "Mg": 0.03, "Ge": 0.23}, "threshold_shift_V": 0.594, "largest_force_left_eV_per_angstrom": 0.064, "dopants": {"Ge": {"effective_coordination_number": 4.16, "oxygen_bond_angstrom": 1.775, "share_of_its_oxygens_on_Si": 0.18, "share_of_its_oxygens_on_Hf": 0.73}, "Mg": {"effective_coordination_number": 4.23, "oxygen_bond_angstrom": 2.031, "share_of_its_oxygens_on_Si": 0.5, "share_of_its_oxygens_on_Hf": 0.38}}, "Si_O_Si_bridges": 43, "oxygens_on_one_Si": 10, "O_O_bonds": 0}, "structure_from_the_learned_potentials": {"cell_angstrom": [10.5, 10.5, 29.0], "elements": "O O O Si O O Si Si O O O O O O Si O O Si Si O O O Si O O Si Si Si Si O O O Si Si O O O O O O O O O Si O Si O O O O O O Si Si Si O Si O Si O Si O O Si O Si Si O O O O O O O Hf Hf O O O Hf O O O Hf O Hf Hf O O O O Hf O Hf O O Hf O Hf O Hf O O Hf O Hf O O O O O O Hf O O O O Hf Hf Hf O O O O O Hf O Hf O O O Hf Hf Hf O O Hf O Hf O O O O O Mg O O O O O Ge O Ge Ge Mg O O O O O O O Ge Ge Ge O", "tags": "0101010001001100011110011111000000101000011100110011001110000000111100112121111221111222211111112111122221221222211122112221111212112112212211211111111111111111111111", "positions_angstrom": [[1.491, 1.993, 8.816], [2.225, 4.134, 10.193], [9.067, 2.102, 5.311], [7.1, 5.56, 15.078], [9.126, 8.83, 7.468], [2.927, 5.579, 12.214], [10.117, 4.784, 8.192], [3.852, 3.66, 6.479], [1.049, 8.034, 7.535], [7.064, 7.852, 11.343], [8.272, 7.332, 5.468], [5.706, 0.946, 8.037], [7.254, 2.042, 9.933], [0.31, 10.132, 9.01], [5.2, 6.271, 7.094], [8.322, 10.027, 5.273], [3.523, 3.583, 8.04], [0.569, 1.031, 9.733], [2.09, 4.254, 11.796], [0.53, 4.441, 12.189], [5.946, 10.1, 12.157], [2.605, 4.09, 5.567], [10.39, 8.672, 8.471], [6.895, 6.763, 16.155], [9.324, 6.333, 11.757], [8.445, 2.09, 11.05], [6.384, 9.18, 10.851], [9.697, 4.761, 11.346], [1.323, 4.971, 5.942], [8.034, 4.657, 5.664], [4.728, 7.453, 6.088], [4.507, 6.543, 8.541], [7.152, 0.854, 8.789], [3.943, 8.838, 6.384], [2.863, 7.508, 10.259], [4.949, 4.838, 6.39], [10.025, 4.772, 9.774], [9.481, 3.463, 7.488], [6.614, 1.457, 5.592], [8.233, 0.871, 7.57], [0.058, 4.29, 5.202], [7.27, 10.023, 9.724], [1.323, 0.876, 11.15], [4.015, 7.946, 9.202], [1.112, 4.947, 7.57], [1.286, 8.006, 5.922], [9.721, 1.797, 10.114], [3.591, 1.93, 10.286], [4.82, 10.1, 5.957], [6.773, 6.34, 7.355], [8.56, 3.639, 11.63], [10.239, 7.687, 9.734], [9.26, 3.594, 5.871], [5.319, 1.043, 6.447], [2.756, 2.912, 9.265], [8.92, 5.146, 17.41], [2.742, 1.495, 11.629], [9.29, 6.03, 7.553], [9.034, 8.709, 5.844], [0.013, 8.662, 5.194], [8.076, 6.075, 6.471], [2.578, 8.879, 5.534], [1.52, 6.485, 5.445], [8.101, 0.973, 5.947], [5.025, 8.829, 10.041], [2.677, 7.137, 11.806], [10.218, 7.697, 11.334], [1.135, 7.505, 12.091], [3.565, 8.89, 7.963], [4.25, 2.17, 6.051], [3.289, 0.356, 12.559], [8.381, 1.061, 12.324], [6.904, 5.459, 23.099], [2.046, 1.649, 18.601], [4.192, 5.696, 23.199], [2.479, 8.673, 19.274], [8.577, 5.851, 14.467], [3.347, 5.284, 17.618], [7.677, 0.561, 15.55], [4.309, 1.794, 23.239], [8.216, 0.345, 23.241], [8.029, 8.844, 13.95], [10.496, 3.153, 18.609], [9.108, 9.032, 19.133], [5.188, 3.515, 19.767], [6.974, 7.387, 22.413], [1.41, 3.652, 21.63], [5.271, 7.409, 23.632], [10.49, 3.576, 23.219], [9.797, 7.292, 19.004], [4.95, 1.129, 15.014], [5.547, 9.086, 18.974], [6.18, 5.795, 18.769], [3.591, 0.882, 16.812], [8.176, 1.507, 20.867], [5.419, 8.494, 14.652], [9.567, 9.167, 23.034], [3.717, 10.026, 18.346], [4.364, 5.457, 19.37], [1.034, 10.277, 16.736], [1.99, 3.666, 17.928], [8.033, 8.145, 23.806], [8.32, 6.269, 21.268], [9.183, 5.196, 22.793], [5.7, 2.043, 21.806], [6.617, 2.271, 19.261], [2.723, 2.203, 22.157], [4.903, 5.483, 21.384], [2.455, 4.128, 19.857], [2.338, 5.109, 22.636], [2.987, 0.085, 23.398], [8.492, 9.1, 21.324], [6.394, 3.965, 21.651], [10.192, 10.499, 14.296], [3.233, 9.56, 21.035], [1.975, 6.959, 20.056], [10.266, 6.856, 23.279], [4.182, 9.023, 22.869], [6.473, 2.107, 15.925], [9.649, 0.467, 16.16], [4.64, 3.744, 23.714], [5.5, 0.104, 23.359], [8.028, 3.383, 22.697], [8.914, 9.073, 16.947], [7.664, 4.022, 20.045], [8.078, 5.991, 19.22], [3.545, 6.174, 15.102], [9.394, 1.888, 22.576], [3.124, 9.827, 15.286], [0.215, 0.439, 23.186], [4.285, 7.574, 19.304], [7.212, 8.74, 15.883], [6.836, 0.203, 21.733], [4.677, 10.15, 13.66], [9.842, 2.491, 16.059], [2.886, 7.437, 23.095], [1.696, 0.307, 21.665], [0.85, 10.051, 19.747], [1.302, 6.914, 21.887], [5.807, 8.858, 21.466], [0.39, 1.847, 20.915], [0.089, 5.187, 21.276], [0.844, 8.883, 22.002], [6.232, 0.326, 19.723], [9.975, 6.146, 15.861], [5.946, 9.51, 17.12], [1.001, 7.461, 15.285], [7.351, 8.086, 19.106], [2.387, 7.886, 17.266], [3.768, 7.881, 12.811], [0.418, 1.293, 19.12], [2.602, 2.89, 12.488], [9.25, 3.439, 17.382], [2.396, 6.278, 16.431], [7.774, 7.072, 12.888], [5.327, 1.81, 17.531], [7.702, 2.627, 17.609], [6.093, 6.03, 13.762], [9.491, 0.617, 18.366], [6.731, 4.022, 15.396], [2.85, 2.644, 16.472], [1.055, 5.135, 16.596], [1.732, 8.941, 15.884], [4.665, 7.021, 14.109], [8.99, 10.085, 13.11], [9.617, 9.093, 11.816]]}, "structure_after_r2SCAN": {"cell_angstrom": [10.5, 10.5, 29.0], "elements": "O O O Si O O Si Si O O O O O O Si O O Si Si O O O Si O O Si Si Si Si O O O Si Si O O O O O O O O O Si O Si O O O O O O Si Si Si O Si O Si O Si O O Si O Si Si O O O O O O O Hf Hf O O O Hf O O O Hf O Hf Hf O O O O Hf O Hf O O Hf O Hf O Hf O O Hf O Hf O O O O O O Hf O O O O Hf Hf Hf O O O O O Hf O Hf O O O Hf Hf Hf O O Hf O Hf O O O O O Mg O O O O O Ge O Ge Ge Mg O O O O O O O Ge Ge Ge O", "tags": "0101010001001100011110011111000000101000011100110011001110000000111100112121111221111222211111112111122221221222211122112221111212112112212211211111111111111111111111", "positions_angstrom": [[1.491, 1.993, 8.816], [2.23, 4.13, 10.194], [9.067, 2.102, 5.311], [7.244, 5.663, 15.038], [9.126, 8.83, 7.468], [2.931, 5.57, 12.215], [10.117, 4.784, 8.192], [3.852, 3.66, 6.479], [1.049, 8.034, 7.535], [7.096, 7.859, 11.302], [8.272, 7.332, 5.468], [5.706, 0.946, 8.037], [7.264, 2.039, 9.932], [0.303, 10.134, 9.012], [5.2, 6.271, 7.094], [8.322, 10.027, 5.273], [3.523, 3.583, 8.04], [0.578, 1.029, 9.737], [2.093, 4.246, 11.797], [0.533, 4.441, 12.182], [6.001, 10.126, 12.113], [2.605, 4.09, 5.567], [10.39, 8.672, 8.471], [7.018, 6.858, 16.117], [9.354, 6.354, 11.738], [8.46, 2.117, 11.04], [6.406, 9.183, 10.818], [9.703, 4.778, 11.341], [1.323, 4.971, 5.942], [8.034, 4.657, 5.664], [4.728, 7.453, 6.088], [4.507, 6.543, 8.541], [7.152, 0.854, 8.789], [3.943, 8.838, 6.384], [2.877, 7.506, 10.262], [4.949, 4.838, 6.39], [10.035, 4.773, 9.772], [9.481, 3.463, 7.488], [6.614, 1.457, 5.592], [8.233, 0.871, 7.57], [0.058, 4.29, 5.202], [7.291, 10.014, 9.693], [1.349, 0.852, 11.145], [4.02, 7.947, 9.2], [1.112, 4.947, 7.57], [1.286, 8.006, 5.922], [9.743, 1.817, 10.122], [3.6, 1.934, 10.281], [4.82, 10.1, 5.957], [6.773, 6.34, 7.355], [8.557, 3.666, 11.619], [10.268, 7.683, 9.729], [9.26, 3.594, 5.871], [5.319, 1.043, 6.447], [2.758, 2.91, 9.265], [9.082, 5.269, 17.346], [2.761, 1.488, 11.626], [9.29, 6.03, 7.553], [9.034, 8.709, 5.844], [0.013, 8.662, 5.194], [8.076, 6.075, 6.471], [2.578, 8.879, 5.534], [1.52, 6.485, 5.445], [8.101, 0.973, 5.947], [5.036, 8.831, 10.03], [2.705, 7.132, 11.811], [10.257, 7.71, 11.325], [1.164, 7.516, 12.098], [3.565, 8.89, 7.963], [4.25, 2.17, 6.051], [3.349, 0.365, 12.551], [8.415, 1.1, 12.324], [7.019, 5.612, 23.053], [2.161, 1.752, 18.562], [4.307, 5.849, 23.152], [2.6, 8.804, 19.233], [8.716, 5.964, 14.429], [3.486, 5.385, 17.591], [7.822, 0.65, 15.513], [4.424, 1.946, 23.192], [8.331, 0.497, 23.194], [8.091, 8.925, 13.925], [10.633, 3.271, 18.556], [9.234, 9.171, 19.081], [5.345, 3.671, 19.713], [7.088, 7.539, 22.366], [1.525, 3.805, 21.583], [5.385, 7.562, 23.585], [10.605, 3.729, 23.172], [9.938, 7.44, 18.964], [5.128, 1.236, 14.954], [5.68, 9.231, 18.942], [6.325, 5.941, 18.727], [3.817, 0.986, 16.781], [8.299, 1.666, 20.824], [5.506, 8.572, 14.606], [9.681, 9.319, 22.988], [3.847, 10.157, 18.328], [4.51, 5.614, 19.325], [1.105, 10.272, 16.724], [2.141, 3.759, 17.893], [8.148, 8.297, 23.759], [8.434, 6.422, 21.221], [9.297, 5.349, 22.746], [5.814, 2.196, 21.759], [6.776, 2.42, 19.208], [2.838, 2.356, 22.11], [5.017, 5.636, 21.338], [2.579, 4.238, 19.819], [2.453, 5.262, 22.589], [3.102, 0.238, 23.352], [8.606, 9.253, 21.277], [6.509, 4.118, 21.604], [10.296, 10.548, 14.243], [3.343, 9.706, 20.99], [2.121, 7.091, 20.019], [10.38, 7.009, 23.232], [4.296, 9.176, 22.822], [6.652, 2.216, 15.863], [9.788, 0.556, 16.112], [4.754, 3.896, 23.667], [5.615, 0.257, 23.312], [8.142, 3.536, 22.651], [9.013, 9.184, 16.907], [7.816, 4.166, 19.995], [8.227, 6.116, 19.175], [3.748, 6.19, 15.096], [9.508, 2.041, 22.529], [3.26, 9.951, 15.272], [0.329, 0.591, 23.139], [4.422, 7.723, 19.286], [7.316, 8.835, 15.867], [6.951, 0.356, 21.686], [4.783, 10.246, 13.646], [10.005, 2.582, 16.005], [3.0, 7.589, 23.048], [1.81, 0.46, 21.619], [0.952, 10.184, 19.707], [1.417, 7.066, 21.84], [5.922, 9.01, 21.419], [0.498, 1.999, 20.87], [0.198, 5.34, 21.222], [0.959, 9.035, 21.955], [6.385, 0.468, 19.672], [10.15, 6.205, 15.78], [6.021, 9.628, 17.056], [1.227, 7.507, 15.243], [7.477, 8.225, 19.054], [2.579, 7.964, 17.229], [3.814, 7.874, 12.786], [0.53, 1.427, 19.084], [2.601, 2.88, 12.485], [9.412, 3.561, 17.309], [2.548, 6.352, 16.372], [7.844, 7.16, 12.859], [5.532, 1.911, 17.481], [7.863, 2.764, 17.552], [6.23, 6.117, 13.725], [9.608, 0.754, 18.308], [6.903, 4.123, 15.34], [3.072, 2.742, 16.468], [1.212, 5.195, 16.532], [1.907, 9.011, 15.87], [4.784, 7.084, 14.062], [9.073, 10.14, 13.086], [9.655, 9.111, 11.795]]}, "run_times": ["melt and quench of 2 cells with the learned potential PET-MAD, 64 runs (166 atoms): 1,960 to 6,501 s each on 4 vCPUs (AMD EPYC, Intel Xeon).", "r²SCAN relaxation, 128 runs (166 atoms): 92 to 930 s each on 16 vCPUs (AMD EPYC, Intel Xeon).", "HSE06 single point, 4 runs (166 atoms): 463 to 975 s each on 16 vCPUs (AMD EPYC, Intel Xeon)."]}